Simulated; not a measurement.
{"title": "F₂ breaking its F–F bond, on bare AlN(10-10)", "sort": "an etchant's dissociation", "process": "chemical etching, by neutral molecules or atoms in a vacuum, with no ions, light or solvent", "equation": "the surface + F₂(g) → F (on 1 Al) + F (on 1 N)", "notation": "A star marks an atom that is bound to the rest of the solid, a dot a dangling bond, and (g) one molecule or atom in the gas.", "surface": "bare AlN(10-10).", "molecules": ["F₂, fluorine"], "series": [{"series": "A molecule breaks one of its bonds on a bare surface (the surface: bare AlN(10-10))", "what_changes": "the etchant", "here": "F₂"}, {"series": "A molecule breaks one of its bonds on a bare surface (the etchant: F₂)", "what_changes": "the surface and its site", "here": "bare AlN(10-10)"}], "method": {"slab": "The slab was cut from the bulk crystal, with 4 bilayers and a bare, relaxed back. The lowest 2 are held. For this record DFT relaxed all but the 48 held atoms of the slab's 96 (Al₄₈N₄₈), in a periodic cell of 10.56 by 9.95 Å at 118° (0.93 nm²) that is 25 Å high. The cell's sides and the held atoms' places were set beforehand, with our DFT code, another plane-wave PAW code.", "dft": "Plane-wave PAW DFT in VASP 6.6.1, with a cutoff of 500 eV, the Γ point alone, Gaussian smearing of 0.01 eV and a dipole correction. Each gas is one molecule in a box, at the same cutoff. The PAW datasets are VASP's Al, F_GW_new and N_GW_new, whose projectors are applied in real space on slabs. Structures were converged on r²SCAN+rVV10's own forces, to 0.03 eV/Å unless a doubt says otherwise, by our optimiser, in which a learned potential only chooses the next point. Each energy is then a single point from a fresh start, with its total moment held at a whole number. Where a closed shell on a slab had orbitals that polarise easily, or a narrow gap, a start with opposed moments was tried too, and a triplet if that won, if the gap was narrow or, in r²SCAN+rVV10, if one atom had filled and empty levels close together. A molecule with a small gap was tried at other total moments. Other methods began from r²SCAN+rVV10's moments, and on a slab kept an open shell's total. The lowest state is given, and that search can miss a lower one. The values in HSE06-D3(BJ), rev-vdW-DF2 and RPBE are such single points on r²SCAN+rVV10's structures, and not those methods' own minima or saddles. RPBE has no dispersion term, so can put a state that dispersion binds, as it does a large adsorbed molecule, far too high. Short launches in RPBE start each run, seed its spins, and print the charges of r²SCAN+rVV10's orbitals, which they then hold still. Their energies and forces, of which VASP can warn, aren't used. HSE06's exact exchange is on VASP's coarser grid (PRECFOCK = Fast), which by an estimate puts about 1% of such cases off by 0.02 to 0.05 eV, or over 10% of a small value.", "search": "Paths were searched with the potential PET-MAD (PET-MAD-S 1.6, learned from r²SCAN without spin), with D3(BJ) added. From 3 choices of reacting atoms it relaxed 80 poses with the bonds half made, tried to climb from 6 of them to saddles, and drove the bonds from 10 other starts, and found 10 paths, repeats included. One of the lowest paths was then tried in DFT. A lower path, or another reaction altogether, may exist. Any barrier between the gas and the path's start wasn't searched for in DFT. Beside those counts, a second search from 29 new starts, with another learned potential, offered DFT no further path. The lowest product was sought from poses of the whole gas, and then by 201 relaxations in another learned potential, with the fragments set down at random sites or as in like cases' products. DFT relaxed 2 of the forms that those searches gave. The times that are listed leave out those searches' runs on the potentials.", "zero_point_terms": "They are harmonic, from the vibrations of 10 atoms at and around the reacting bonds, with all the others held. DFT's are from central differences of 0.03 Å, which soften the turning of an X–H, so that a free H₂'s or HF's reads up to about 200i cm⁻¹. "}, "known_errors": ["This sort of step hasn't been checked against measurements. Where 17 saddles from the same search were set against experiments, mostly for small molecules on silicon and metals, r²SCAN+rVV10's energy from the gas was off by 0.38 eV on average (70% of their mean size), and too low in 16. These checks, and any counts of repeated searches, are from calculations in our DFT code, another code. The quickest 26 of 28 steps that were searched afresh in both codes had the same sort of outcome, though in one a search found only a part of the path. Their r²SCAN+rVV10 barriers and other energies differed by a mean 0.018 eV (under 2%), and by at most 0.05 eV but for two reaction energies (0.13 and 0.28 eV), whose searches probably found different products. The other 2 weren't compared.", "In a random 44 steps with a whole barrier, a harder search from another seed moved that by a mean 0.04 eV (3%), and lowered no highest saddle by over 0.05 eV, but in two it found only a barrier 0.3 or 0.5 eV (5 or 48%) higher. Of eight with a partial or stray path, it lowered one by 1.05 eV (75% of those barriers' mean). Of 11 with no barrier, it gave a saddle in one. ", "Energies are electronic ones, extrapolated to no smearing, with no zero-point, thermal or entropy terms and no spin–orbit coupling. They hold for this slab and coverage, and the slab's size wasn't varied for this case."], "reacting_bonds": {"mechanism_searched": "One F–F bond parts. The halves were drawn towards open atoms of the surface, but are free to end anywhere, or to part further.", "site_and_mechanism": "with F drawn to Al and F to N", "bonds_to_break": ["F97–F98"], "pairs_that_the_search_drew_together": ["Al85–F97", "N92–F98"]}, "outcome": "No barrier was found along this path. DFT followed it downhill to the reacted state. It starts 0.10 eV below the reactants apart, with the gas's nearest atom 3.5 Å from one of the surface's. The lowest product found is 2 F (each on 1 Al), which leaves two unpaired electrons on the surface's anions.", "values": [{"quantity": "barrier from the path's start to its end", "definition": "No saddle was found, in r²SCAN+rVV10. The other methods didn't test that.", "eV": {"r²SCAN+rVV10": 0.0}}, {"quantity": "reaction energy", "definition": "The energy of the path's end less that of the reactants apart. It's negative where the step releases energy. The product is the minimum in which this path ends, and may not be the lowest.", "eV": {"r²SCAN+rVV10": -6.29, "HSE06-D3(BJ)": -6.1, "rev-vdW-DF2": -5.99, "RPBE": -5.51}, "agreement": "The slab's 3 methods with dispersion agree on the sign, and span 0.30 eV, or 5% of r²SCAN+rVV10's value. RPBE, without dispersion, has the same sign as r²SCAN+rVV10.", "zero_point_term_to_add_eV": {"r²SCAN+rVV10": 0.04}}, {"quantity": "reaction energy to the lowest product found", "definition": "The energy of the same bond's splitting, to the lowest product of a separate search over sites and conformers, which a learned potential proposed and DFT relaxed. No path to that product was calculated. This case's series take this value. In it F97 is bonded to Al85; F98 is bonded to Al86.", "eV": {"r²SCAN+rVV10": -8.23, "HSE06-D3(BJ)": -7.85, "rev-vdW-DF2": -7.43, "RPBE": -7.09}, "agreement": "The slab's 3 methods with dispersion agree on the sign, and span 0.80 eV, or 10% of r²SCAN+rVV10's value. RPBE, without dispersion, has the same sign as r²SCAN+rVV10."}], "states": {"about": "All of these are r²SCAN+rVV10's, unless a key names another method. An atom's number is its place in the cell, and a bonded neighbour is any atom within about 1.3 times the sum of the covalent radii, which at a saddle can be a mere contact. Energies count from the surface before the step, with any arriving gas far away. A slab's gap and edges are those of the whole thin slab at its k-points, surface states and underside included, so they aren't the material's own. Where a molecule has no bound empty level, its LUMO is a state of its box. The dipole is the whole cell's, and is positive where its positive end is on top. Bader's charges are from VASP's smooth valence density, in basins that critic2 found, and in tests lay up to 0.23 e from those of our DFT code (about 6% of Si's, and 10% of H's). ", "in_order": [{"state": "the surface before the step", "is": "a minimum", "bonded_neighbours_Å": {"Al85": "N91 1.76, N81 1.83, N79 1.83", "N92": "Al86 1.76, Al75 1.83, Al73 1.83"}, "bader_charges_e": {"Al85": 2.34, "N92": -2.33}, "gap_eV": {"r²SCAN+rVV10": 3.12, "HSE06-D3(BJ)": 3.89}, "band_edges_from_the_vacuum_eV": {"r²SCAN+rVV10": {"highest_filled": -5.85, "lowest_empty": -2.73}, "HSE06-D3(BJ)": {"highest_filled": -6.34, "lowest_empty": -2.45}}, "dipole_e_Å": -0.01}, {"state": "the arriving gas", "is": "a molecule of F₂", "lengths_Å": {"F97–F98": 1.4}, "bonded_neighbours_Å": {"F97": "F98 1.40", "F98": "F97 1.40"}, "bader_charges_e": {"F97": 0.0, "F98": 0.0}, "homo_lumo_gap_eV": {"r²SCAN+rVV10": 4.66, "HSE06-D3(BJ)": 7.13}}, {"state": "the path's start", "is": "no minimum, but the point from which DFT's free relaxation began, as the potential's search placed it", "energy_eV": -0.1, "lengths_Å": {"F97–F98": 1.41, "Al85–F97": 3.55, "N92–F98": 3.47}}, {"state": "the path's end", "is": "a minimum", "energy_eV": -6.29, "lengths_Å": {"F97–F98": 3.04, "Al85–F97": 2.92, "N92–F98": 3.34}, "bonded_neighbours_Å": {"Al85": "F98 1.66, N81 1.88, N79 1.88, N91 1.95", "N92": "Al86 1.75, Al75 1.82, Al73 1.82", "F97": "N91 1.51", "F98": "Al85 1.66"}, "bader_charges_e": {"Al85": 2.44, "N92": -2.31, "F97": -0.43, "F98": -0.86, "sum over the atoms from the gas": -1.29}, "gap_eV": {"r²SCAN+rVV10": 3.02, "HSE06-D3(BJ)": 3.79}, "dipole_e_Å": -0.41, "other_bonds_since_the_reactants": "Al85–F98 and N91–F97 formed"}]}, "structures": {"about": "Positions in Å of the reacting groups and the atoms that hold them, with the vacuum along +z. The minima and saddles are r²SCAN+rVV10's. The slab is periodic in its plane, so two bonded atoms may be printed a cell apart.", "the path's start": "Al73 -2.33 4.37 14.09; Al75 0.41 5.83 14.09; N79 -3.23 6.04 14.01; N81 -0.49 7.51 14.01; Al85 -2.20 7.42 14.66; Al86 0.14 3.04 14.65; N91 -3.03 8.97 14.85; N92 -0.69 4.59 14.85; F97 -1.65 6.16 17.93; F98 -1.01 4.96 18.29", "the path's end": "Al73 -2.34 4.39 14.09; Al75 0.39 5.84 14.09; N79 -3.22 6.08 14.03; N81 -0.53 7.52 14.03; Al85 -2.13 7.28 14.98; Al86 0.14 3.03 14.67; N91 -3.04 8.99 14.74; N92 -0.68 4.57 14.82; F97 -3.41 9.69 16.02; F98 -2.00 7.05 16.62"}, "run_times": ["search for the step's paths with the learned potential PET-MAD and D3(BJ) (98 atoms): 565 s on 16 vCPUs (AMD EPYC).", "starts for a second search with the learned potential PET-MAD and D3(BJ) (98 atoms): 276 s on 8 vCPUs (AMD EPYC).", "searches for saddles and their ends with a learned potential, and not DFT (98 atoms): 15 s on one shared H100.", "r²SCAN+rVV10 relaxation in VASP, with the learned potential PET-MAD choosing the steps (96 atoms): 227 s on 16 vCPUs (AMD EPYC).", "r²SCAN+rVV10 single point in VASP, after a rough start in RPBE, 7 runs (96 to 98 atoms): 160 to 1,403 s each on 32 vCPUs (AMD EPYC, Intel Xeon).", "r²SCAN+rVV10 relaxation of a molecule in VASP, with the learned potential PET-MAD choosing the steps (2 atoms): 123 s on 8 vCPUs (AMD EPYC).", "r²SCAN+rVV10 single point of a molecule in VASP, after a rough start in RPBE (2 atoms): 95 s on 8 vCPUs (AMD EPYC).", "r²SCAN+rVV10 search for saddles and their ends in VASP, with the learned potential PET-MAD choosing the steps (98 atoms): 2,356 s on 32 vCPUs (AMD EPYC).", "r²SCAN+rVV10 relaxation in VASP, with the learned potential PET-MAD choosing the steps, 4 runs (98 atoms): 423 to 3,109 s each on 32 vCPUs (AMD EPYC, Intel Xeon).", "rev-vdW-DF2 single point in VASP, after a rough start in RPBE, 3 runs (96 to 98 atoms): 181 to 512 s each on 16 vCPUs (AMD EPYC).", "RPBE single point in VASP, after a rough start in RPBE, 3 runs (96 to 98 atoms): 141 to 462 s each on 16 vCPUs (AMD EPYC).", "HSE06-D3(BJ) single point in VASP, after a rough start in RPBE, 3 runs (96 to 98 atoms): 183 to 726 s each on 32 vCPUs (AMD EPYC, Intel Xeon).", "rev-vdW-DF2 single point of a molecule in VASP, after a rough start in RPBE (2 atoms): 82 s on 8 vCPUs (AMD EPYC).", "RPBE single point of a molecule in VASP, after a rough start in RPBE (2 atoms): 48 s on 8 vCPUs (AMD EPYC).", "HSE06-D3(BJ) single point of a molecule in VASP, after a rough start in RPBE (2 atoms): 30 s on 8 vCPUs (AMD EPYC).", "r²SCAN+rVV10 force constants by finite differences in VASP, 2 runs (96 to 98 atoms): 1,421 to 2,740 s each on 32 vCPUs (AMD EPYC, Intel Xeon).", "r²SCAN+rVV10 force constants by finite differences in VASP (2 atoms): 323 s on 8 vCPUs (AMD EPYC)."]}